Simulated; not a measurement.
{"formula": "Hf2RuIr", "space_group": "Cmcm", "property": "Bader charges", "method": {"name": "r²SCAN, with Bader's analysis of the density", "program": "our DFT code", "known_error": "In our tests on over 100 crystals, our DFT code's and VASP's mean charges of an element differed by 0.01 e in the median, and by about 0.3 e at most, in perchlorates, where our DFT code's match a calculation with all the electrons."}, "notes": ["Sites are numbered by element in the order of the structure's list, and are given only where an element's atoms differ by 0.05 e or more.", "A Bader charge is not an oxidation state: in a salt it's usually smaller, and in an alloy it also counts how the atoms share the space.", "Our own script averages the atoms' charges, and gives any maximum of the density on a bond between two like atoms of a non-metal or metalloid to those atoms.", "Electrons between the atoms, as in an electride, count as an atom's unless the density has a maximum there.", "The values leave out spin–orbit coupling."], "values": {"mean_charges_e": {"Hf": 1.68, "Ru": -1.34, "Ir": -2.01}, "charges_of_unlike_sites_e": {"Hf1": 1.61, "Hf2": 1.74}, "mean_basin_volumes_Å3": {"Hf": 12.8, "Ru": 20.2, "Ir": 24.1}}, "structure": {"cell": {"a": 3.206, "b": 19.562, "c": 4.457}, "sites": [["Hf", "4c", 0, 0.0582, 0.25], ["Hf", "4c", 0, 0.8083, 0.25], ["Ru", "4c", 0, 0.4409, 0.25], ["Ir", "4c", 0, 0.6695, 0.25]], "relaxed_in": "r²SCAN", "starting_structure": "a calculated one from the Open Quantum Materials Database"}, "ground_state": {"method": "r²SCAN", "program": "our DFT code", "energy_above_hull_meV_per_atom": 51, "magnetic_order": "none"}, "run_times": {"this_property": ["Our DFT code, r²SCAN single point with Bader charges (8 atoms, 630 k-points): 89 s on 4 vCPUs (Intel Xeon)."]}}